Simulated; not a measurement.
{"formula": "Na2TiGeS5", "space_group": "Cmc2_1", "property": "spin–orbit splittings at the band edges", "method": {"name": "r²SCAN with spin–orbit coupling", "program": "dft", "known_error": "In our tests on 11 semiconductors with no atom heavier than tellurium, r²SCAN's split-off energies were typically 5% under the measured ones (in Carrier and Wei, arXiv:cond-mat/0403409), while its gaps are usually too narrow, and its spin splittings have had only one test against measurement (Sakano et al., arXiv:1205.3005)."}, "notes": ["The bands, and so the gap, were made self-consistent with spin–orbit coupling, with no atom moved.", "Coordinates of k are in the reciprocal axes of the conventional cell.", "The remaining notes are on the crystal's structure and ground state.", "The gap in r²SCAN is typically 20 to 30% too narrow, by our tests."], "values": {"r²SCAN_gap_without_the_coupling_eV": 1.39, "r²SCAN_gap_with_the_coupling_eV": 1.39, "valence_top_at": "zone-boundary point k = (0, 1, 0)", "conduction_bottom_at": "Γ", "valence_spin_splitting_meV": 0, "valence_spin_splitting_coefficient_α_eV_Å": "under 0.05", "conduction_spin_splitting_meV": 0, "conduction_spin_splitting_coefficient_α_eV_Å": "under 0.05"}, "structure": {"cell": {"a": 3.57, "b": 17.133, "c": 12.598}, "sites": [["Na", "4a", 0, 0.1074, 0], ["Na", "4a", 0, 0.1255, 0.3491], ["Ti", "4a", 0, 0.2272, 0.6232], ["Ge", "4a", 0, 0.4325, 0.2398], ["S", "4a", 0, 0.052, 0.6274], ["S", "4a", 0, 0.2848, 0.9984], ["S", "4a", 0, 0.3038, 0.2626], ["S", "4a", 0, 0.3508, 0.6653], ["S", "4a", 0, 0.4943, 0.3862]], "relaxed_in": "r²SCAN", "starting_structure": "a calculated one from the Alexandria database"}, "ground_state": {"method": "r²SCAN", "program": "dft", "energy_above_hull_meV_per_atom": 32, "magnetic_order": "none"}, "notes_on_the_results": {"notes": ["Without the coupling, the conduction edge at Γ has three levels within 101 meV. With it, the second pair of levels there lies 73 meV higher than the first, and the third 102 meV higher. The closest fit to one threefold level has a split-off energy of 9.4 meV. That doesn't count as a value, since unrelated levels can fit so small an energy by chance.", "Without the coupling, the valence edge isn't a threefold level that lies clear of the other bands, so it gets no split-off energy.", "Spins at the valence edge: the band's two branches lie within 1 meV of each other. Near the zone-boundary point k = (0, 1, 0) they have no splitting that is linear in k, or one with a coefficient under 0.05 eV Å. The fit gives about 0.024, which is too small to be resolved here.", "Spins at the conduction edge: the band's two branches lie within 1 meV of each other. Near Γ they have no splitting that is linear in k, or one with a coefficient under 0.05 eV Å. The fit gives about 0.029, which is too small to be resolved here."]}, "run_times": {"this_property": ["r²SCAN+SOC single point with band energies (18 atoms, 40 k-points, with a search for the band edges over many further k-points): 96 s on 16 vCPUs (Intel Xeon)."]}}